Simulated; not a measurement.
{"formula": "ZrNiRhIn", "space_group": "F-43m", "property": "optical response and colour of a metal", "method": {"name": "r²SCAN", "program": "dft", "known_error": "In our tests on 21 metals, its reflectance near 633 nm missed the measured one by 4 percentage points in the median, but by 19 to 28 in copper, TiN and AuAl₂, and in an earlier test by 38 in VN."}, "notes": ["The spectrum is that of independent particles, without local fields or spin–orbit coupling. The free electrons' damping isn't calculated, but taken as 0.1 eV. The transitions between bands are smeared by 0.1 eV, and their lifetimes, which would smooth peaks and dips, are left out.", "A reflectance is a flat surface's at normal incidence, and the colour is that of its mirror reflection in daylight. They and ε are means over polarisations. The film is free-standing and has that mean ε, and the sunlight is AM1.5G. The sphere is far smaller than the wavelength, and a value for a range is a mean over photon energy. The dip is the lowest clear local minimum from 390 to 750 nm, and its place is only rough.", "These are the figures of the magnetic order that is given, and can change much with that order. The plasma energy and colour can be far off if the moments are false. Its magnetic order, with its orbitals, has less symmetry than the structure, and so adds to any difference between polarisations. Domains, or warmth, would average that part out.", "The lowest plasmon is taken as the first energy at which ε₁ rises through zero with an ε₂ under 2, or under 5 if that zero is sharp. The strongest peak of energy loss can lie far higher. Over 8 eV ε₁ often grazes zero, so the plasmon can be many eV wide, and another zero could have counted. Its energy hasn't been tested against measurement.", "The remaining notes are on the crystal's structure and ground state.", "r²SCAN can give a metal moments that are too large, or that the real one lacks, and can choose the wrong order."], "structure": {"cell": {"a": 6.391}, "sites": [["Zr", "4a", 0, 0, 0], ["Ni", "4c", 0.25, 0.25, 0.25], ["Rh", "4d", 0.75, 0.75, 0.75], ["In", "4b", 0.5, 0.5, 0.5]], "relaxed_in": "r²SCAN", "starting_structure": "a calculated one from the Open Quantum Materials Database"}, "values": {"unscreened_plasma_energy_of_free_electrons_eV": 2.2, "least_unscreened_plasma_energy_over_polarisations_eV": 2.05, "lowest_plasmon_eV": 14.0, "interband_onset_eV": null, "reflectance_percent": {"450 nm": 48, "550 nm": 46, "633 nm": 38, "650 nm": 39}, "permittivity_at_633_nm": {"ε1": 7.8, "ε2": 11}, "dip_in_reflectance": {"wavelength_nm": 630, "reflectance_percent": 38}, "interband_ε2": {"0.5 eV": 127, "0.75 eV": 54, "1 eV": 35, "1.25 eV": 17, "1.5 eV": 14, "2 eV": 11, "3 eV": 16, "5 eV": 9.4}, "colour_CIELAB": {"L*": 73, "a*": -7, "b*": -4, "C*": 8}, "sunlight_absorbed_by_an_opaque_piece_percent": 48, "daylight_through_a_10_nm_film_percent": 26, "absorption_of_a_small_sphere_in_water_um2_per_um3": {"400 to 700 nm": 11, "700 to 1350 nm": 7.5}, "mean_interband_ε2_from_800_to_2500_nm": 40}, "ground_state": {"method": "r²SCAN", "program": "dft", "energy_above_hull_meV_per_atom": 46, "magnetic_order": "antiferromagnetic"}, "notes_on_the_results": {"notes": ["The free electrons' plasma energy is 2.20 eV (2.3 at 43° from a, 2.3 at 35° from b and 2.0 at 55° from a). The mean ε₁ first rises through zero at 0.16 eV, but with an ε₂ of 116 that is too damped to count as a plasmon. The lowest zero that is sharp, or has little loss, is the plasmon at 14.00 eV.", "Up to 8 eV, the mean ε₂ of the transitions between bands has local peaks of 156 at 0.4 eV, 22 at 2.5 eV and 8.9 at 6.0 eV. It is already over 1 at 0.3 eV, the lowest energy that is looked at, so no onset is given. A clear window, in which it stays under 1 just above the plasmon, is looked for only where the plasmon lies under 5 eV.", "Between 0.5 and 5 eV, a small sphere of it in water absorbs with its most prominent peak at 1.80 eV, where its cross-section for each volume is 11 μm² per μm³ and ε is 4.4 + 13i for the polarisation that absorbs most. By 5 eV that cross-section has risen further, to 57. The sphere's plasmon needs ε₁ near −3.5 and a small ε₂."]}, "run_times": {"this_property": ["r²SCAN single point with independent-particle optics (8 atoms, 1,728 k-points, 131 bands, k·p interpolation between the k-points, spin-polarised): 2.3 min on 16 vCPUs (AMD EPYC)."]}}